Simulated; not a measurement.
{"formula": "Fe13Co2", "space_group": "C2/m", "property": "magnetic moments under pressure", "method": {"name": "r²SCAN, from cells of slightly less and more volume with the shape and atoms relaxed, at 0 K", "program": "dft", "known_error": "In our tests of r²SCAN on three strongly magnetic metals, the net moment's fall with pressure was within 12% of the measured one in two of them, but three times too small in YFe₂, and in 29 crystals whose d ln m/d ln V was 1 or more, another meta-GGA found no magnetic order in half, and typically differed by a factor of two in the rest."}, "notes": ["The remaining notes are on the crystal's structure and ground state.", "r²SCAN puts the magnetic metals Cr, Fe and Co too low in energy beside many of their compounds, so one that has been made can seem unstable, most of all where that element is among its competing phases.", "r²SCAN can give a metal moments that are too large, or that the real one lacks, and can choose the wrong order."], "caution": "Some of these results are doubtful; see the notes after them.", "values": {"log_moment_slope_with_log_volume": 0.53, "hydrostatic_bulk_modulus_GPa": 183}, "structure": {"cell": {"a": 12.072, "b": 4.029, "c": 7.426, "beta": 105.92}, "sites": [["Fe", "2a", 0, 0, 0], ["Fe", "4i", 0.0681, 0, 0.3991], ["Fe", "4i", 0.1313, 0, 0.7981], ["Fe", "4i", 0.2677, 0, 0.6049], ["Fe", "4i", 0.3318, 0, 0.999], ["Fe", "4i", 0.3981, 0, 0.3991], ["Fe", "4i", 0.469, 0, 0.8014], ["Co", "4i", 0.1998, 0, 0.1993]], "relaxed_in": "r²SCAN", "starting_structure": "a calculated one from the Alexandria database"}, "ground_state": {"method": "r²SCAN", "program": "dft", "energy_above_hull_meV_per_atom": 7, "magnetic_order": "ferromagnetic"}, "notes_on_the_results": {"notes": ["With 2% less and more volume (steps of 0.02 in ln V), and the shape and atoms relaxed, in the same magnetic order, the pressure changes by +3.88 and −3.43 GPa, which is a bulk modulus of 183 GPa. Each 1% of volume changes a by 0.32%, b by 0.37% and c by 0.33%, and the angles too.", "The integral of the spin density's size, which is 2.85 μB per atom, changes by −1.03% when squeezed and by +1.11% when stretched, so d ln m/d ln V is 0.53. The net moment changes by −0.301 and +0.352 μB per formula unit.", "Its elastic constants didn't settle whether the structure is mechanically stable, and these results are for it with its symmetry kept."]}, "run_times": {"this_property": ["r²SCAN relaxation in a fixed cell, 9 runs (15 atoms, 576 k-points, spin-polarised): from 52 s (1 step) to 82 s (3 steps) on 16 vCPUs (AMD EPYC), summing to 11 min."]}}